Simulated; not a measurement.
{"formula": "CuAu14Zn", "space_group": "Amm2", "property": "plasma frequency and Fermi velocity", "method": {"name": "r²SCAN", "program": "The DFT code and BoltzTraP2 26.3.1", "known_error": "In our tests on 28 metals, its plasma frequencies missed the measured ones by 13% in the median and were mostly too high, most of all in the magnets Fe and FeSn, at 1.7 and 2.6 times the measured."}, "notes": ["BoltzTraP2 interpolated the bands from 12909 irreducible k-points. The sums over the Fermi surface are at 300 K, without spin–orbit coupling. The plasma frequency is Drude's, unscreened. All electrons are taken to have one mean free path λ, which isn't calculated. Correlations that make electrons heavier are left out."], "structure": {"cell": {"a": 9.477, "b": 5.86, "c": 9.811}, "sites": [["Cu", "2a", 0, 0, 0], ["Au", "2b", 0.5, 0, 0.1529], ["Au", "2b", 0.5, 0, 0.6532], ["Au", "4c", 0.2472, 0, 0.8262], ["Au", "4c", 0.2482, 0, 0.3256], ["Au", "4d", 0, 0.2494, 0.2556], ["Au", "4e", 0.5, 0.2498, 0.4057], ["Au", "8f", 0.2337, 0.2498, 0.0727], ["Zn", "2a", 0, 0, 0.5003]], "relaxed_in": "r²SCAN", "starting_structure": "a calculated one from the Alexandria database"}, "values": {"plasma_frequency_eV": 7.07, "rms_fermi_velocity_1e5_m_per_s": 11.0, "resistivity_times_mean_free_path_1e-16_ohm_m2": 11.5, "lowest_plasma_frequency_eV": 6.27, "highest_plasma_frequency_eV": 7.68, "resistivity_times_mean_free_path_along_best_axis_1e-16_ohm_m2": 9.82, "resistivity_times_mean_free_path_along_worst_axis_1e-16_ohm_m2": 14.2}, "ground_state": {"method": "r²SCAN", "program": "dft", "energy_above_hull_meV_per_atom": 20, "magnetic_order": "none"}, "notes_on_the_results": {"notes": ["The plasma frequency is 7.68 eV along b, 7.20 along c and 6.27 along a, with a root mean square of 7.07. On their own k-mesh, these sums have 0.27 states per eV and atom at the Fermi level.", "The resistivity times λ is 9.82 × 10⁻¹⁶ Ω m² along b, 11.3 along c and 14.2 along a, with a harmonic mean of 11.5."]}, "run_times": {"this_property": ["r²SCAN single point with band energies, 51 runs (16 atoms, 180 k-points): from 25 s (bands at 60 k-points) to 3.8 min (bands at 561 k-points) on 16 vCPUs, summing to 2.1 h.", "BoltzTraP2, band interpolation and Boltzmann transport, 5 runs (16 atoms, 9 bands): from 9 s (60 irreducible k-points) to 46 s (2,349 irreducible k-points) on 4 vCPUs (AMD EPYC), summing to 1.9 min.", "BoltzTraP2, band interpolation and Boltzmann transport, 2 runs (16 atoms, 9 bands): 3.5 min (6,616 irreducible k-points) and 11 min (12,909 irreducible k-points) on 32 vCPUs.", "Together these used 42 vCPU-hours."]}}